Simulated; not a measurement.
{"material": "amorphous SiO₂/largely crystalline HfO₂ with an oxide layer of 75% In and 25% V", "family": "dipole layers between amorphous silica and largely crystalline hafnia", "design": {"dopant": "In", "codopant": "V", "share": 25}, "added_cations_1e14_per_cm2": {"In": 5.44, "V": 1.81}, "method": "Learned potentials made this structure. NEP89 quenched the two films, and PET-MAD relaxed them, and then, with every mass set to 25 u, melted the middle of the stack at 5000 K, held it at 3200 K for 4.5 ps, cooled it to 1400 K in 9 ps and then to 100 K, and relaxed it. r²SCAN at 500 eV (PAW, Γ point, dipole correction) then relaxed it for up to 12 steps, towards 0.12 eV/Å. Atoms tagged 0 stayed where the potentials put them, and those tagged 2 moved as one body. The undoped stacks' and crystalline oxides' values were calculated beforehand in the DFT code, with the same PAW files. A threshold shift is the vacuum step of a blank, which is the same stack with a layer of HfO₂, less this stack's.", "check_against_measurements": "This method missed its check: for six elements, differences between mean shifts were 0.32 V off, where 0.25 was allowed and predicting no change gives 0.44. That supports a large change's direction, and not its size. The other quantities are unchecked. No measured shift was compared for In. No measured shift was compared for V.", "limits": "There is no silicon channel, gate metal or fixed charge, and the layer was put at the interface by hand. The potentials have no explicit long-range electrostatics. PET-MAD's energies favour large dipoles more than r²SCAN's do, so it probably exaggerates differences between layers. The slab's free faces can set its gap. The melt's height is fixed by an assumed volume for each oxide, which the added thickness mostly repeats.", "note": "This is one small glass. Its step scatters from glass to glass by 0.6 to 1.2 V, depending on the layer, so only the mean of many is a prediction. A state's shares are as the DFT code divides it among the atoms, and another division would give other shares.", "zero_of_the_shifts": "The blank only adds HfO₂ to HfO₂, which should shift nothing, yet its vacuum step lies 0.26 ± 0.05 V from that of the stack with no layer, for an unknown cause. So the zero of these shifts is unsure by about that much, and those from the blank were mostly more negative than the measured ones. This layer's mean shift is negative from the blank and positive from the stack with no layer, so the calculation doesn't show which way it moves a threshold.", "threshold_shift_of_all_cells_V": {"mean": -0.093, "standard_error": 0.066, "cells": 123, "mean_from_the_stack_with_no_layer": 0.174}, "r2SCAN": {"vacuum_step_hafnia_less_silica_eV": -1.453, "slab_gap_eV": 1.833, "highest_filled_state_shares": {"O": 0.95, "Si": 0.03, "Hf": 0.0, "In": 0.02, "V": 0.0}, "lowest_empty_state_shares": {"O": 0.26, "Si": 0.0, "Hf": 0.03, "In": 0.02, "V": 0.69}, "threshold_shift_V": 0.719, "largest_force_left_eV_per_angstrom": 0.072, "dopants": {"In": {"effective_coordination_number": 4.52, "oxygen_bond_angstrom": 2.108, "share_of_its_oxygens_on_Si": 0.32, "share_of_its_oxygens_on_Hf": 0.59}, "V": {"effective_coordination_number": 4.09, "oxygen_bond_angstrom": 1.762, "share_of_its_oxygens_on_Si": 0.1, "share_of_its_oxygens_on_Hf": 0.8}}, "Si_O_Si_bridges": 43, "oxygens_on_one_Si": 9, "O_O_bonds": 0}, "structure_from_the_learned_potentials": {"cell_angstrom": [10.5, 10.5, 29.0], "elements": "O O Si O O O O O O O Si O O O Si Si O O Si Si O O Si Si O O Si O Si Si O Si Si Si Si Si O Si Si O Si O Si O O O O O Si O O O O O O Si O O O O O O O Si O O Si O O O O O O Hf Hf Hf O O O Hf O O O O O Hf O O O Hf Hf Hf O O O Hf O O O O O Hf O O O O O O O Hf O O O O Hf O Hf O O Hf Hf O O O Hf O O O O O Hf O Hf Hf Hf Hf O Hf O O O Hf O Hf O O O O O O In O In O O In O In In In O O V V O O", "tags": "1010001011010010111101101000001110001111111110101111000010000010000101112211222121112211111212222121121221212212111112122111222222211112111222211111111111111111111111", "positions_angstrom": [[8.451, 8.782, 9.886], [10.096, 2.97, 5.955], [0.422, 0.238, 11.257], [10.276, 7.886, 8.079], [8.275, 9.634, 7.435], [0.673, 5.413, 7.197], [8.62, 5.635, 9.894], [6.567, 9.819, 5.29], [1.152, 6.032, 9.498], [1.851, 0.156, 12.034], [7.968, 6.648, 6.304], [8.58, 4.025, 15.798], [10.433, 0.871, 7.5], [6.603, 4.826, 8.296], [5.418, 5.488, 12.928], [10.237, 1.318, 5.945], [7.111, 9.61, 12.036], [4.382, 0.601, 12.79], [10.476, 3.292, 12.167], [1.372, 5.727, 11.044], [8.426, 7.992, 5.448], [3.76, 0.358, 10.179], [7.519, 3.379, 11.704], [3.906, 7.888, 7.854], [2.735, 6.442, 11.399], [9.047, 0.356, 5.321], [1.273, 0.52, 8.331], [5.052, 3.951, 6.475], [8.095, 9.594, 5.822], [8.754, 8.41, 8.387], [7.644, 2.034, 12.477], [3.975, 7.451, 11.06], [3.424, 1.938, 9.773], [2.573, 0.771, 5.791], [4.541, 2.48, 6.926], [5.128, 10.182, 5.956], [3.704, 8.788, 11.909], [10.074, 3.784, 15.283], [8.397, 8.891, 11.501], [8.302, 7.285, 11.994], [8.062, 4.34, 9.027], [6.485, 4.497, 12.148], [3.437, 10.35, 11.695], [1.158, 4.162, 11.491], [6.108, 6.106, 14.262], [2.347, 10.496, 7.227], [3.545, 2.774, 11.123], [4.578, 6.407, 7.706], [9.065, 5.999, 11.403], [9.032, 4.287, 11.962], [5.189, 6.641, 11.758], [0.079, 6.399, 11.762], [7.896, 7.128, 7.873], [5.435, 1.147, 6.637], [3.135, 2.264, 6.13], [9.962, 4.317, 6.918], [10.421, 1.819, 11.508], [4.354, 2.448, 8.532], [2.32, 7.533, 7.616], [6.473, 6.124, 5.947], [8.878, 5.3, 6.194], [1.109, 0.936, 5.11], [4.082, 8.007, 9.507], [0.96, 6.769, 8.091], [9.624, 3.639, 8.364], [4.681, 8.892, 6.841], [5.628, 5.337, 7.098], [1.945, 1.839, 9.041], [3.78, 10.468, 5.032], [9.801, 9.711, 11.871], [0.237, 10.488, 15.273], [0.683, 10.266, 9.687], [5.786, 5.719, 21.958], [7.041, 2.217, 23.539], [0.575, 5.679, 19.828], [5.955, 2.36, 19.724], [8.509, 5.721, 22.144], [5.786, 2.218, 21.957], [5.749, 0.468, 23.914], [3.046, 7.404, 17.958], [5.747, 7.474, 23.914], [1.902, 2.171, 18.162], [9.935, 4.024, 20.317], [1.623, 10.058, 17.859], [0.494, 3.97, 23.906], [9.625, 7.469, 22.432], [1.537, 7.537, 16.466], [1.754, 7.612, 19.546], [4.606, 4.002, 20.244], [1.45, 1.17, 16.235], [4.986, 2.233, 16.319], [7.043, 9.216, 23.539], [9.901, 0.53, 20.29], [3.261, 2.22, 22.154], [5.789, 9.214, 21.956], [9.623, 3.969, 22.431], [0.495, 0.469, 23.906], [9.818, 7.397, 20.238], [8.511, 9.218, 22.146], [1.887, 4.022, 20.028], [7.212, 0.6, 19.637], [4.373, 7.472, 22.444], [1.676, 5.554, 17.934], [8.19, 7.468, 23.962], [2.935, 3.97, 23.966], [6.945, 5.87, 17.831], [5.747, 3.972, 23.914], [9.707, 5.777, 18.192], [8.188, 3.969, 23.958], [1.786, 9.218, 23.539], [4.445, 7.546, 16.396], [0.493, 7.469, 23.906], [4.755, 0.42, 20.276], [7.123, 4.029, 19.779], [5.871, 5.73, 19.823], [0.32, 5.313, 15.412], [3.225, 4.021, 18.539], [0.537, 5.713, 21.95], [7.144, 7.357, 20.105], [1.787, 5.717, 23.538], [7.042, 5.719, 23.539], [4.67, 7.425, 20.406], [0.318, 2.763, 16.242], [6.541, 2.575, 17.653], [9.624, 0.47, 22.433], [3.258, 9.222, 22.153], [2.934, 0.47, 23.968], [3.259, 5.721, 22.152], [0.534, 2.217, 21.952], [8.19, 0.468, 23.961], [4.375, 0.47, 22.445], [7.069, 9.694, 14.969], [0.6, 2.314, 19.854], [3.269, 0.461, 18.765], [5.75, 9.03, 19.849], [4.375, 3.972, 22.442], [4.076, 9.052, 18.626], [8.418, 7.476, 18.58], [6.808, 8.751, 18.055], [0.536, 9.215, 21.951], [8.507, 2.218, 22.145], [1.788, 2.219, 23.538], [2.933, 7.47, 23.967], [0.684, 9.353, 19.766], [7.59, 3.214, 10.088], [10.464, 3.296, 13.771], [5.701, 2.105, 14.531], [4.425, 0.353, 16.825], [9.386, 7.575, 16.516], [2.948, 1.936, 15.169], [5.504, 5.748, 16.153], [9.445, 9.332, 18.607], [6.497, 0.53, 13.334], [4.222, 5.844, 18.511], [4.133, 4.627, 13.387], [8.158, 3.954, 17.846], [4.281, 2.256, 18.541], [9.026, 9.561, 15.687], [5.63, 9.231, 16.392], [3.87, 2.621, 13.24], [1.901, 0.485, 20.246], [9.403, 2.201, 18.58], [0.308, 6.433, 16.695], [8.667, 0.573, 18.712], [4.263, 4.105, 16.603], [8.266, 0.448, 17.105]]}, "structure_after_r2SCAN": {"cell_angstrom": [10.5, 10.5, 29.0], "elements": "O O Si O O O O O O O Si O O O Si Si O O Si Si O O Si Si O O Si O Si Si O Si Si Si Si Si O Si Si O Si O Si O O O O O Si O O O O O O Si O O O O O O O Si O O Si O O O O O O Hf Hf Hf O O O Hf O O O O O Hf O O O Hf Hf Hf O O O Hf O O O O O Hf O O O O O O O Hf O O O O Hf O Hf O O Hf Hf O O O Hf O O O O O Hf O Hf Hf Hf Hf O Hf O O O Hf O Hf O O O O O O In O In O O In O In In In O O V V O O", "tags": "1010001011010010111101101000001110001111111110101111000010000010000101112211222121112211111212222121121221212212111112122111222222211112111222211111111111111111111111", "positions_angstrom": [[8.509, 8.787, 9.883], [10.096, 2.97, 5.955], [0.467, 0.213, 11.244], [10.276, 7.886, 8.079], [8.275, 9.634, 7.435], [0.673, 5.413, 7.197], [8.652, 5.647, 9.865], [6.567, 9.819, 5.29], [1.185, 6.053, 9.491], [1.888, 0.099, 12.024], [7.968, 6.648, 6.304], [8.77, 4.282, 15.558], [10.433, 0.871, 7.5], [6.603, 4.826, 8.296], [5.577, 5.571, 12.776], [10.237, 1.318, 5.945], [7.113, 9.604, 11.935], [4.428, 0.655, 12.736], [10.594, 3.298, 12.052], [1.456, 5.754, 11.019], [8.426, 7.992, 5.448], [3.758, 0.374, 10.165], [7.644, 3.386, 11.632], [3.906, 7.888, 7.854], [2.819, 6.473, 11.365], [9.047, 0.356, 5.321], [1.273, 0.52, 8.331], [5.052, 3.951, 6.475], [8.095, 9.594, 5.822], [8.754, 8.41, 8.387], [7.838, 2.041, 12.388], [4.051, 7.485, 11.008], [3.414, 1.94, 9.745], [2.573, 0.771, 5.791], [4.541, 2.48, 6.926], [5.128, 10.182, 5.956], [3.804, 8.8, 11.903], [10.271, 4.019, 15.089], [8.432, 8.885, 11.486], [8.382, 7.284, 11.975], [8.078, 4.353, 8.995], [6.631, 4.524, 12.061], [3.479, 10.354, 11.684], [1.265, 4.175, 11.382], [6.322, 6.252, 14.042], [2.347, 10.496, 7.227], [3.56, 2.821, 11.06], [4.578, 6.407, 7.706], [9.142, 6.005, 11.36], [9.149, 4.277, 11.865], [5.323, 6.67, 11.572], [0.153, 6.394, 11.754], [7.896, 7.128, 7.873], [5.435, 1.147, 6.637], [3.135, 2.264, 6.13], [9.962, 4.317, 6.918], [10.525, 1.814, 11.439], [4.354, 2.448, 8.532], [2.32, 7.533, 7.616], [6.473, 6.124, 5.947], [8.878, 5.3, 6.194], [1.109, 0.936, 5.11], [4.1, 8.069, 9.478], [0.96, 6.769, 8.091], [9.624, 3.639, 8.364], [4.681, 8.892, 6.841], [5.628, 5.337, 7.098], [1.931, 1.848, 9.032], [3.78, 10.468, 5.032], [9.823, 9.722, 11.889], [0.429, 10.796, 15.013], [0.72, 10.234, 9.679], [6.052, 6.026, 21.656], [7.307, 2.524, 23.238], [0.835, 5.988, 19.523], [6.2, 2.651, 19.446], [8.775, 6.028, 21.843], [6.053, 2.524, 21.655], [6.015, 0.775, 23.612], [3.264, 7.688, 17.646], [6.013, 7.781, 23.612], [2.151, 2.428, 17.92], [10.174, 4.336, 19.997], [1.861, 10.325, 17.589], [0.76, 4.276, 23.604], [9.891, 7.776, 22.13], [1.761, 7.803, 16.151], [2.007, 7.904, 19.256], [4.855, 4.319, 19.952], [1.625, 1.446, 16.024], [5.251, 2.511, 16.084], [7.309, 9.523, 23.238], [10.143, 0.813, 19.987], [3.527, 2.527, 21.852], [6.055, 9.521, 21.654], [9.89, 4.276, 22.13], [0.761, 0.776, 23.605], [10.072, 7.703, 19.929], [8.777, 9.525, 21.844], [2.126, 4.323, 19.738], [7.445, 0.893, 19.327], [4.639, 7.779, 22.142], [1.929, 5.85, 17.635], [8.456, 7.774, 23.66], [3.202, 4.276, 23.664], [7.2, 6.165, 17.57], [6.014, 4.278, 23.613], [9.971, 6.083, 17.884], [8.454, 4.276, 23.656], [2.052, 9.525, 23.237], [4.652, 7.808, 16.093], [0.76, 7.776, 23.605], [5.008, 0.713, 19.987], [7.363, 4.322, 19.512], [6.122, 6.036, 19.534], [0.521, 5.548, 15.12], [3.471, 4.32, 18.261], [0.803, 6.02, 21.648], [7.401, 7.664, 19.818], [2.053, 6.024, 23.236], [7.308, 6.026, 23.237], [4.922, 7.721, 20.106], [0.53, 3.08, 16.116], [6.797, 2.864, 17.394], [9.89, 0.777, 22.132], [3.525, 9.529, 21.852], [3.201, 0.777, 23.667], [3.526, 6.028, 21.85], [0.8, 2.524, 21.65], [8.456, 0.775, 23.659], [4.641, 0.777, 22.143], [7.276, 9.888, 14.747], [0.845, 2.612, 19.568], [3.521, 0.75, 18.5], [6.002, 9.327, 19.551], [4.641, 4.278, 22.14], [4.322, 9.329, 18.33], [8.659, 7.771, 18.279], [7.057, 9.047, 17.765], [0.802, 9.521, 21.65], [8.773, 2.525, 21.843], [2.054, 2.526, 23.236], [3.199, 7.776, 23.665], [0.926, 9.643, 19.467], [7.63, 3.198, 10.027], [10.644, 3.357, 13.648], [5.854, 2.29, 14.268], [4.692, 0.645, 16.598], [9.607, 7.849, 16.201], [3.127, 2.186, 15.0], [5.731, 6.01, 15.938], [9.685, 9.63, 18.297], [6.556, 0.62, 13.141], [4.48, 6.145, 18.207], [4.284, 4.755, 13.258], [8.424, 4.237, 17.61], [4.521, 2.551, 18.284], [9.242, 9.825, 15.375], [5.82, 9.487, 16.144], [3.963, 2.75, 13.098], [2.154, 0.757, 19.977], [9.637, 2.481, 18.321], [0.522, 6.711, 16.376], [8.904, 0.856, 18.4], [4.487, 4.366, 16.35], [8.522, 0.76, 16.789]]}, "run_times": ["melt and quench of 2 cells with the learned potential PET-MAD, 64 runs (166 atoms): 2,128 to 5,548 s each on 4 vCPUs (AMD EPYC, Intel Xeon).", "r²SCAN relaxation, 127 runs (166 atoms): 118 to 1,987 s each on 16 vCPUs (AMD EPYC, Intel Xeon).", "HSE06 single point, 4 runs (166 atoms): 522 to 996 s each on 16 vCPUs (AMD EPYC, Intel Xeon)."]}